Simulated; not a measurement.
{"formula": "Gd3AlO6", "space_group": "Cmc2_1", "property": "surface energy and band edges", "of": {"face": "(0 1 0)", "terminations": ["2 O, with O at 0.36 Å beneath it as cut", "2 O, with O at 0.36 Å beneath it as cut"]}, "method": {"name": "r²SCAN on a slab", "program": "dft"}, "notes": ["The cut breaks 24.7 Gd–O (2.27 to 2.57 Å) bonds per nm², for the two new faces together.", "The slab's two sides end in the same planes, but their atoms may lie differently, so its energy and stress are their means, and any pair of numbers has one for each.", "The remaining notes are on the crystal's structure and ground state.", "The gap in r²SCAN is typically 20 to 30% too narrow, by our tests.", "r²SCAN can choose the wrong magnetic order, or give one to a crystal that really has none."], "caution": "Some of these results are doubtful; see the notes after them.", "structure": {"cell": {"a": 8.952, "b": 11.218, "c": 5.43}, "sites": [["Gd", "4a", 0, 0.1042, 0], ["Gd", "8b", 0.1923, 0.3938, 0.0432], ["Al", "4a", 0, 0.3062, 0.5801], ["O", "4a", 0, 0.2862, 0.2572], ["O", "4a", 0, 0.454, 0.7], ["O", "8b", 0.1518, 0.2393, 0.7399], ["O", "8b", 0.16, 0.0143, 0.2737]], "relaxed_in": "r²SCAN", "starting_structure": "a calculated one from the Open Quantum Materials Database", "slab": {"atoms": 80, "thickness_A": 11.2, "surface_cell": {"a": 8.95, "b": 10.86, "gamma": 90.0}}}, "values": {"mean_surface_energy_J_per_m2": null, "ionisation_energy_eV": null, "electron_affinity_eV": null}, "ground_state": {"method": "r²SCAN", "program": "dft", "energy_above_hull_meV_per_atom": 12, "magnetic_order": "ferrimagnetic", "kind_of_order_is_decided_in_this_method": false}, "notes_on_the_results": {"notes": ["More than 3.5 Å below the face, neighbouring atoms move 0.7 Å against each other as the slab relaxes, so it may no longer be a piece of this crystal. So its figures are unreliable, and none is given as a value.", "The slab is bare and stoichiometric. A learned potential (PET-OMat, with Tb for Gd) chose its cut and starting positions, from which r²SCAN relaxed it.", "The remaining notes are on the crystal's structure and ground state.", "The magnetic order is undecided, since the lowest states are too close to rank with confidence.", "The gap depends on the order: in r²SCAN and on the same k-points, another state, with opposed spins and no net moment, has a gap that is 0.08 eV wider."], "on_the_method": {"known_error": "None applies, since it gives no value."}}, "run_times": {"this_property": ["The learned potential PET-OMat, first guess at the structure, which DFT may not use (20 atoms): 14 s on 4 vCPUs (Intel Xeon).", "The learned potential PET-OMat, screening and relaxations of candidate slabs, 5 runs: from 71 s (at most 96 atoms, 1 face) to 8.1 min (at most 96 atoms, 11 faces) on 16 vCPUs, summing to 23 min.", "r²SCAN relaxation in a fixed cell (40 atoms, 9 k-points, spin-polarised, cell with vacuum, 7 steps): 5 s on one H100 GPU.", "r²SCAN single point, 2 runs (spin-polarised): 54 s (20 atoms, 48 k-points) and 92 s (40 atoms, 12 k-points, cell with vacuum) on 4 vCPUs.", "r²SCAN relaxation in a fixed cell, 2 runs (spin-polarised, cell with vacuum): 70 s (60 atoms, 9 k-points, 6 steps) and 3.8 min (80 atoms, 4 k-points, 11 steps) on 16 vCPUs (AMD EPYC).", "r²SCAN single point, 7 runs (spin-polarised): from 20 s (40 atoms, 6 k-points, cell with vacuum) to 7.8 min (120 atoms, 6 k-points, cell with vacuum) on 16 vCPUs (AMD EPYC), summing to 19 min.", "r²SCAN single point, 2 runs (20 atoms, 54 k-points, spin-polarised): 48 to 68 s each on 4 vCPUs (AMD EPYC).", "r²SCAN single point (120 atoms, 40 k-points, spin-polarised, cell with vacuum): 31 min on 32 vCPUs (Intel Xeon).", "r²SCAN single point with band energies (60 atoms, 12 k-points, bands at 22 k-points, spin-polarised, cell with vacuum): 2.5 min on 16 vCPUs (AMD EPYC).", "r²SCAN single point with band energies (20 atoms, 36 k-points, bands at 1 k-point, spin-polarised): 28 s on 4 vCPUs (AMD EPYC).", "HSE06 single point with band energies (20 atoms, 36 k-points, bands at 1 k-point, spin-polarised): 60 s on 16 vCPUs (AMD EPYC).", "HSE06 single point (40 atoms, 6 k-points, spin-polarised, cell with vacuum): 2.0 min on 16 vCPUs (AMD EPYC).", "Together these used 31 vCPU-hours and 5 s of an H100.", "These runs were for 4 cuts of its faces together."]}}